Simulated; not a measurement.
{"formula": "InAl7N8", "space_group": "Cm", "property": "a dopant's or impurity's charge states, levels and formation energy", "of": {"defect": "Y on In's site"}, "series": ["Guests on In's site in InAl7N8 (Cm)", "Y on In's site in different crystals"], "results": {"r²SCAN": {"method": {"name": "r²SCAN supercell at one k-point, searched from several starting structures in PBEsol, corrected for its size, and set against HSE06's band edges, with the energies of the states that are stable or nearly so from a larger supercell of 128 atoms", "program": "VASP 6.6.1 for the supercells and the alignment of the band edges, and our DFT code for the host's permittivities, gap in HSE06 and competing phases, with our own scripts for the search, the relaxations and the size correction", "known_error": "As it's run here, against 16 measured levels of s and p elements on a site (12 in Si or Ge), this method was 0.09 eV off on average, or 7% of the gap (34% at worst), where guessing mid-gap is 31% off. That passed our mark. It gave no value for 2 more. The tests of the method as it's run here weren't blind: the calculation, and our rules for which values count, were refined after results on those cases had been seen, though nothing was fitted to them. Localised holes have come out as much as 0.8 eV too deep, which for Zn in Ga₂O₃ was 108% of the measured depth. Formation energies were checked only for 8 interstitial 3d metals in Si, and were 0.43 eV (16%) from measured ones on average, and mostly too low.", "formation_energies": "They are VASP's, all raised by 0.04 eV, which is our DFT code's difference from it on single points at a charge of 0, each with its own elements. That is because VASP's PAW files here are lighter."}, "values": {"host_band_gap_in_HSE06_eV": 4.53, "stable_charges": [1, 0], "transition_levels": [{"charges": "+1/0", "rests_on": "the carrier's orbital in the distorted cell without it, which avoids self-interaction", "above_valence_band_eV": 0.59, "below_conduction_band_eV": 3.94, "kind": "hole localised at the defect"}], "formation_energy_with_fermi_level_at_valence_band_top_eV": {"+1": 1.12, "0": 1.71}, "formation_energy_with_fermi_level_in_mid_gap_eV": 1.71, "growth_for_these_energies": {"chemical_potentials_from_elements_at_0_K_eV": {"Y": -3.73, "In": 0.0}, "in_equilibrium_with": ["the phases into which the crystal would decompose, in its place", "elemental In", "solid InN from the Materials Project", "solid YN from the Materials Project"]}, "unpaired_electrons": {"+1": 1, "0": 0}, "capture_of_a_carrier": {"charge_before": 1, "captures": "electron", "zero_phonon_line_eV": 3.94, "relaxation_energy_eV": 0.64, "mean_phonon_energy_meV": 68, "huang_rhys_factor": 9.5, "classical_barrier_to_nonradiative_capture_eV": 4.24, "emission_peak_if_radiative_eV": 3.3, "emission_width_at_300_K_eV": 0.53}}, "bader_charges": {"method": "Bader's partition of r²SCAN's density in our DFT code, on VASP's structures and spins, in units of e. They are usually much smaller than formal charges.", "by_the_cell's_charge": {"0": {"guest": 1.95, "atom_that_it_replaces": 1.54, "nearest_neighbours": [{"element": "N", "count": 4, "mean_charge": -2.36, "in_the_perfect_crystal": -2.27}]}}}, "second_code": {"method": "Our DFT code repeated the stable states in r²SCAN as single points on VASP's structures and spins, with its own PAW files and its own energies of the elements. It then searched each for a lower electronic state, with the spin free and the atoms held. The structures, the band edges, any change in a larger supercell and any hydrogen-like estimate are taken from the first calculation, so those aren't checked. For a localised carrier only the closed shell at its structure was repeated, since its energy is taken from that.", "levels_above_valence_band": {"(+1/0)": {"VASP_eV": 0.59, "dft_eV": 0.59, "difference_as_percent_of_the_gap": 0.0}}, "formation_energy_from_the_elements_in_mid_gap": {"VASP_eV": -2.06, "dft_eV": -2.02, "difference_as_percent": 1.8}, "search_by_charge": {"0": "It found no state more than 0.05 eV lower."}}}, "HSE06": {"method": {"name": "HSE06 supercell at one k-point, with the atoms relaxed from where r²SCAN left them after a search in PBEsol, and corrected for its size, with r²SCAN's changes of energy in a larger supercell of 128 atoms", "program": "Our DFT code, after the semilocal runs in VASP 6.6.1, with our own scripts for the search, the relaxations and the size correction", "known_error": "As it's run here, against 18 measured levels of s and p elements on a site (13 in Si or Ge), this method was 0.08 eV off on average, or 9% of the gap (36% at worst), and mostly too high, where guessing mid-gap is 32% off. That passed our mark. The tests of the method as it's run here weren't blind: the calculation, and our rules for which values count, were refined after results on those cases had been seen, though nothing was fitted to them. It usually binds a localised hole less deeply than the study in r²SCAN does."}, "values": {"host_band_gap_eV": 4.54, "stable_charges": [1, 0], "transition_levels": [{"charges": "+1/0", "above_valence_band_eV": 0.28, "below_conduction_band_eV": 4.26}], "capture_of_a_carrier": {"charge_before": 1, "captures": "electron", "zero_phonon_line_eV": 4.26, "relaxation_energy_eV": 0.74, "mean_phonon_energy_meV": 70, "huang_rhys_factor": 10.6, "classical_barrier_to_nonradiative_capture_eV": 4.2, "emission_peak_if_radiative_eV": 3.52, "emission_width_at_300_K_eV": 0.57}}}, "DD-RSH-CAM": {"method": {"name": "DD-RSH-CAM supercell at one k-point, with the atoms relaxed from where r²SCAN left them after a search in PBEsol, and corrected for its size, with r²SCAN's changes of energy in a larger supercell of 128 atoms", "program": "Our DFT code, after the semilocal runs in VASP 6.6.1, with our own scripts for the search, the relaxations and the size correction", "known_error": "As it's run here, against 16 measured levels of s and p elements on a site (13 in Si or Ge), this method was 0.10 eV off on average, or 10% of the gap (42% at worst), and mostly too high, where guessing mid-gap is 31% off. That passed our mark. It gave no value for 2 more. The tests of the method as it's run here weren't blind: the calculation, and our rules for which values count, were refined after results on those cases had been seen, though nothing was fitted to them. Localised holes have come out over 1 eV too deep, which for Li in MgO is over 150% of the measured depth."}, "values": {"host_band_gap_eV": 5.22, "stable_charges": [2, 1, 0], "transition_levels": [{"charges": "+2/+1", "above_valence_band_eV": 0.03, "below_conduction_band_eV": 5.18}, {"charges": "+1/0", "above_valence_band_eV": 0.84, "below_conduction_band_eV": 4.37}], "capture_of_a_carrier": {"charge_before": 1, "captures": "electron", "zero_phonon_line_eV": 4.37, "relaxation_energy_eV": 0.83, "mean_phonon_energy_meV": 70, "huang_rhys_factor": 11.7, "classical_barrier_to_nonradiative_capture_eV": 3.81, "emission_peak_if_radiative_eV": 3.55, "emission_width_at_300_K_eV": 0.61}}}}, "agreement": "The functionals r²SCAN, HSE06 and DD-RSH-CAM agree that this defect can turn positive (a donor level), but not on its charges: in r²SCAN and HSE06 it is stable at a charge of +1 and 0; in DD-RSH-CAM at +2, +1 and 0. A level counts here however deep it is, and needn't dope the crystal. The one level that can be compared is (+1/0): r²SCAN, HSE06 and DD-RSH-CAM put it 13%, 6% and 16% of the way up their gaps, and differ by 10% of the gap. These results aren't independent: the hybrids start from r²SCAN's structures and spins, or from each other's, and try no other charge, and r²SCAN takes HSE06's band edges.", "formation_energy_from_the_elements_in_mid_gap": {"about": "The guest comes from its element at 0 K, and any atom that it replaces returns to its own, so no compound limits their chemical potentials. The Fermi level is in the middle of HSE06's gap, and each method has its own lowest charge there. The elements have r²SCAN's structures and magnetic orders in each method, but for weak moments and moves worth under 0.05 eV, and any change that r²SCAN found in a larger supercell is added in each. Unless it's noted otherwise, the r²SCAN and rev-vdW-DF2 values are VASP's, shifted by our DFT code's difference from it on single points in r²SCAN. The HSE06 value comes from the same code and supercells as its levels, with no dispersion forces. The rev-vdW-DF2 value comes from single points in VASP on r²SCAN's structures and spins, at each charge within 0.5 eV of the lowest in r²SCAN. HSE06's and rev-vdW-DF2's formation energies haven't been checked against measurements. HSE06's value rests on elemental Y, and a hybrid is poorly suited to a metal with partly filled d bands.", "r²SCAN": {"program": "VASP, shifted towards our DFT code", "charge": 0, "energy_eV": -2.02}, "HSE06": {"program": "our DFT code", "charge": 0, "energy_eV": -2.15, "by_charge_with_fermi_level_at_valence_band_top_eV": {"+1": -2.43, "0": -2.15}}, "rev-vdW-DF2": {"program": "VASP, shifted towards our DFT code", "charge": 0, "energy_eV": -2.11}, "agreement": {"on_the_sign": "they agree", "spread_eV": 0.13, "spread_as_percent_of_the_mean_size": 6}}, "explaining_quantities": {"about": "These are for the first supercell, and the charges that came out stable, except those whose energy is only an estimate. Each functional relaxes from the last one's structure, and stops once it's predicted to gain under 8 meV more (16 in r²SCAN, after its first step), so distances may be a few hundredths of an Å off its own minimum, or still the last one's. One k-point can split bonds that should be equal, by as much as 6% for a soft centre in a narrow gap, and so a splitting of that size doesn't show a real distortion. A guest's move off its site may be false too. Orbitals are Kohn–Sham ones at the supercell's one k-point, which misses the band edges, and count from that functional's own valence-band top with no correction for the cell's charge, so they aren't transition levels. The nearest atoms needn't all be bonded.", "host_band_edges_on_r²SCAN's_structure_with_the_mean_potentials_aligned": {"r²SCAN": {"valence_band_top_eV": 0.0, "conduction_band_bottom_eV": 3.81}, "HSE06": {"valence_band_top_eV": -0.63, "conduction_band_bottom_eV": 3.9}}, "host_static_permittivity_in_r²SCAN_principal_values": [8.3, 8.3, 9.5], "r²SCAN": {"moments_and_shares": "within VASP's atomic spheres", "nearest_atoms_of_the_replaced_atom_Å": {"N": [2.08, 2.08, 2.09, 2.11]}, "by_charge": {"+1": {"nearest_atoms_Å": {"N": [2.13, 2.13, 2.18, 2.2]}, "guest_off_its_site_Å": 0.15, "largest_move_of_a_host_atom_Å": 0.24, "percent_of_the_trapped_carrier_on_the_guest": 23}, "0": {"nearest_atoms_Å": {"N": [2.14, 2.14, 2.15, 2.2]}, "guest_off_its_site_Å": 0.04, "largest_move_of_a_host_atom_Å": 0.09, "the_cell's_moment_μB": 0, "highest_filled_orbital": {"eV": -0.04, "percent_on_the_guest": 15}, "lowest_empty_orbital": {"eV": 4.79, "percent_on_the_guest": 2}}}}, "HSE06": {"moments_and_shares": "Hirshfeld's and Voronoi's, in our DFT code", "nearest_atoms_of_the_replaced_atom_Å": {"N": [2.08, 2.08, 2.08, 2.11]}, "by_charge": {"+1": {"nearest_atoms_Å": {"N": [2.12, 2.12, 2.19, 2.2]}, "guest_off_its_site_Å": 0.14, "largest_move_of_a_host_atom_Å": 0.26, "the_cell's_moment_μB": 1, "moment_on_the_guest_μB": 0.08, "highest_filled_orbital": {"eV": -0.16, "percent_on_the_guest": 1}, "lowest_empty_orbital": {"eV": 1.18, "percent_on_the_guest": 8}}, "0": {"no_atom_moved_in_this_functional": true, "nearest_atoms_Å": {"N": [2.13, 2.13, 2.15, 2.19]}, "guest_off_its_site_Å": 0.04, "largest_move_of_a_host_atom_Å": 0.09, "the_cell's_moment_μB": 0, "highest_filled_orbital": {"eV": -0.1, "percent_on_the_guest": 3}, "lowest_empty_orbital": {"eV": 5.56, "percent_on_the_guest": 1}}}}, "DD-RSH-CAM": {"moments_and_shares": "Hirshfeld's and Voronoi's, in our DFT code", "nearest_atoms_of_the_replaced_atom_Å": {"N": [2.08, 2.08, 2.08, 2.11]}, "by_charge": {"+2": {"nearest_atoms_Å": {"N": [2.13, 2.13, 2.22, 2.23]}, "guest_off_its_site_Å": 0.12, "largest_move_of_a_host_atom_Å": 0.76, "the_cell's_moment_μB": 0, "moment_on_the_guest_μB": 0.06, "highest_filled_orbital": {"eV": -0.27, "percent_on_the_guest": 0}, "lowest_empty_orbital": {"eV": 2.15, "percent_on_the_guest": 10}}, "+1": {"nearest_atoms_Å": {"N": [2.12, 2.12, 2.19, 2.2]}, "guest_off_its_site_Å": 0.14, "largest_move_of_a_host_atom_Å": 0.25, "the_cell's_moment_μB": 1, "moment_on_the_guest_μB": 0.09, "highest_filled_orbital": {"eV": -0.17, "percent_on_the_guest": 1}, "lowest_empty_orbital": {"eV": 2.38, "percent_on_the_guest": 10}}, "0": {"no_atom_moved_in_this_functional": true, "nearest_atoms_Å": {"N": [2.13, 2.14, 2.15, 2.19]}, "guest_off_its_site_Å": 0.04, "largest_move_of_a_host_atom_Å": 0.09, "the_cell's_moment_μB": 0, "highest_filled_orbital": {"eV": -0.12, "percent_on_the_guest": 3}, "lowest_empty_orbital": {"eV": 6.32, "percent_on_the_guest": 1}}}}}, "structure": {"host": {"relaxed_in": "r²SCAN", "relaxed_by": "our DFT code", "cell": {"a": 10.17, "b": 6.315, "c": 7.464, "beta": 132.77}, "sites": [["In", "2a", 0, 0, 0], ["Al", "2a", 0.0872, 0, 0.6678], ["Al", "2a", 0.5008, 0, 0.0076], ["Al", "2a", 0.5767, 0, 0.6676], ["Al", "4b", 0.2497, 0.2528, 0.5039], ["Al", "4b", 0.3373, 0.2498, 0.1753], ["N", "2a", 0.2086, 0, 0.0022], ["N", "2a", 0.277, 0, 0.6695], ["N", "2a", 0.6919, 0, 0.0059], ["N", "2a", 0.7506, 0, 0.6437], ["N", "4b", 0.0273, 0.2674, 0.1858], ["N", "4b", 0.439, 0.2528, 0.5054]], "starting_structure": "an ordered model of a disordered alloy, made by putting other elements into a structure from the Materials Project or the Crystallography Open Database and relaxing it with the learned potential PET-OMat"}, "defect_in_r²SCAN": {"supercell_vectors_Å": [[-5.07, 6.315, 5.478], [5.07, 6.315, -5.478], [-5.1, 6.315, -5.481]], "the_16_nearest_atoms_from_the_guest_by_charge_Å": {"+1": [["N", -0.57, -1.7, 1.15], ["N", -0.57, 1.7, 1.15], ["N", -0.71, 0.0, -2.06], ["N", 2.19, 0.0, 0.13], ["N", -3.0, 0.0, 0.14], ["Al", 0.1, -1.64, -2.66], ["Al", 0.1, 1.64, -2.66], ["Al", -2.45, 1.61, 1.1], ["Al", -2.45, -1.6, 1.11], ["Al", -2.65, 0.0, -1.75], ["Al", 0.07, -3.17, 0.18], ["Al", 2.7, 0.0, -1.69], ["Al", 0.07, 3.18, 0.18], ["Al", 2.64, -1.57, 1.08], ["Al", 2.64, 1.57, 1.09], ["Al", 0.08, -1.6, 2.89]], "0": [["N", -0.65, 1.74, 1.06], ["N", -0.65, -1.74, 1.06], ["N", -0.73, 0.0, -2.03], ["N", 2.2, 0.0, 0.02], ["N", -3.09, 0.0, 0.04], ["Al", -2.51, 1.6, 0.99], ["Al", -2.51, -1.6, 0.99], ["Al", 0.0, 1.56, -2.74], ["Al", 0.0, -1.56, -2.74], ["Al", 0.0, 3.17, 0.06], ["Al", 0.0, -3.18, 0.06], ["Al", -2.59, 0.0, -1.84], ["Al", 2.6, 1.58, 0.97], ["Al", 2.6, -1.58, 0.97], ["Al", 2.64, 0.0, -1.81], ["Al", 0.02, 1.62, 2.78]]}}}, "notes": {"on all the methods": ["Charges from +2 to −2 were calculated, in a supercell of 64 atoms whose images lie 9.8 Å apart. There, at one mean-value k-point, away from Γ, VASP relaxed 40 defect structures with PBEsol, and then, with r²SCAN, the best at each charge that the defect held. A relaxation stops, often at its first step in the second functional, once it is predicted to gain under 4 meV more in the first or 8 meV in the second (16 after its first step), and that gain is counted. One that runs out of steps may have up to 50 meV left. The size correction (after Kumagai and Oba) uses a static permittivity of 8.3 to 9.5 by axis. Of the structures in PBEsol, 16 began from random distortions, at charges of +1 and 0. Where PBEsol left other forms near the best there, the lowest few were relaxed in r²SCAN too. That stage found no clearly lower state that is counted.", "An electron that might trap itself beside it wasn't sought.", "Only the nearest neighbours are listed, so longer bonds may be left out.", "Every value leaves out spin–orbit coupling, which in r²SCAN hardly changes the host's gap.", "The host was relaxed with its symmetry kept. On a coarser k-mesh that both codes took, VASP's gap with the supercell's PAW files differs from our DFT code's in HSE06 by −0.011 eV (−0.2%), and in DD-RSH-CAM by −0.041 eV (−0.8%). The conduction-band bottom is set by our DFT code's gap, so depths below it from VASP's cells would change by as much against VASP's own.", "DD-RSH-CAM's share of exact exchange comes from the electronic permittivity in r²SCAN, and wasn't made self-consistent. Fitted to the screening in the random-phase approximation on r²SCAN's bands, its inverse range is 1.43 Å⁻¹.", "The search can still miss a lower structure. In 91 settled defects of a random sample, twelve further random starting structures at each charge that they held lowered the least energy at some Fermi level by over 0.1 eV in 11, in r²SCAN's first supercell. The median of those falls was 0.4 eV (17% of the gap), and the largest 1.9 eV. Counting unstable charges too, 27 of 424 states fell by over 0.1 eV. This record's values include no such further random structures.", "To scale any error here, 0.1 eV is 2.2% of this crystal's gap in HSE06. The tests and other runs of ours that the methods' notes cite mostly used earlier builds of the programs."], "on r²SCAN": ["Aligned by the mean electrostatic potential, HSE06's valence-band top lies 0.63 eV below r²SCAN's, and its conduction-band bottom 0.09 eV above r²SCAN's, whose gap is 3.81 eV with the supercell's settings. Unless it is said below, a deep level stays put while those edges move, so its depth changes by that edge's shift.", "With r²SCAN, VASP also relaxed the states that are stable or nearly so in a larger supercell, of 128 atoms whose images lie 12.0 Å apart, and corrected them likewise. That changed their energies by −0.01 eV at +1 with the hole trapped and +0.04 eV at 0. The results include those changes, while the structures and the relaxation that follows a capture are the first cell's. Any other charge takes the change of the nearest one that was repeated without a trapped carrier. Counting from the valence-band top, the first cell alone gave (+1/0) at 0.54 eV.", "At the level (+1/0) the hole is localised on and around one N (one with 3 Al and 1 Y neighbours). Its energy is taken from the orbital that it empties, in the distorted cell with that orbital filled, since r²SCAN would spread it out, and moves with the valence-band top from r²SCAN to HSE06.", "At a charge of 0, it has 4 N at 2.14 to 2.20 Å, where In had 4 N at 2.08 to 2.11 Å. At a charge of +1 the defect has the localised hole. 48% of its orbital is on one N, with 23% on one Y and 12% in all on two more N nearby. The first N's 3 bonds to Al, of 1.87 Å, lengthen by between 0.06 and 0.09 Å, and its bond to Y, of 2.15 Å, lengthens by 0.03 Å.", "By these energies the crystal can't form from N₂ at 1000 K and 1 bar (−1.03 eV for N), so, of the growths that its competing phases allow, the one that needs the least of that gas is taken, whether or not it is the best. These energies put the crystal 45 meV per atom above its competing phases of other formulas, so it is taken as level with them, which narrows the chemical potentials' range or fixes them.", "At a charge of +1 the defect can capture an electron from the conduction-band bottom, which frees 3.94 eV. The atoms then move, by 1.7 amu^½ Å in mass-weighted distance, and give 0.64 eV to phonons, so the emission peaks at 3.30 eV. Of that relaxation, 0.20 eV is the correction for the cell's size, mostly for the ions' polarisation beyond it. The motion and its forces are only those within the cell. By the forces that set off that motion, the phonons' mean energy is 68 meV, and so the Huang–Rhys factor is 9.5. That makes the band 0.49 eV wide at half its height in the cold, and 0.53 eV at 300 K. The two states' parabolas cross 4.2 eV up, which is the classical barrier to capture without light. Any error in HSE06's gap passes into these energies. Stiff modes rule the phonons' mean energy, so the Huang–Rhys factor is a lower bound. In our tests of an earlier version of this method in GaN, emission peaks were 0.15 to 0.9 eV too low, or 4 to 26% of its gap.", "Where Y has a partly filled d shell, its levels are less sure, since r²SCAN misplaces such a shell. HSE06 often makes so wide a gap too narrow, by a few tenths of an eV or, in the widest, by over 2 eV, so levels may lie further from one edge or both than is given, and one just inside the true gap may be missed. The edges' error also passes into the formation energies of charged states, and of those with a shallow or localised carrier.", "The chemical potentials rest on energies at 0 K in r²SCAN, by our DFT code, of the elements, the host and any competing phases, each relaxed within its symmetry and searched for lower magnetic states in small cells. Those phases were picked from lists of known and predicted crystals by earlier calculations and learned potentials' estimates, so one may have been missed. Unmeasured cells that seem to be only the host with a little of the guest weren't counted."], "on HSE06": ["Our DFT code then relaxed the perfect cell and four of the defect's structures in HSE06, on the same lattice. The perfect cell's atoms moved by up to 0.01 Å, which gained 0.01 eV, and the defect's structures were given the same moves beforehand. The valence-band top and the gap of 4.54 eV are HSE06's by our DFT code for the crystal's own cell, whose atoms were relaxed likewise, but on a k-mesh and with its symmetry kept. That widened the gap by 0.01 eV.", "At each structure's end our DFT code searched for a lower electronic state, with the net spin free. The atoms were held in that search, so it can miss a state that is lower only once they have moved. At a charge of +2 the state that counts is that search's, with opposed moments and no net spin, and lies 0.61 eV below the state with no net spin from which the search began, which is part of its gain on relaxing.", "With r²SCAN, VASP also relaxed the states that are stable or nearly so in a larger supercell, of 128 atoms whose images lie 12.0 Å apart, and corrected them likewise. That changed their energies by −0.01 eV at +1 and +0.04 eV at 0. HSE06 wasn't run in that cell, and its energies at those charges are given the same changes. Any other charge takes the change of the nearest one that was repeated without a trapped carrier. Where its own hole is spread and not trapped, that state takes the change of the one without it.", "As the Fermi level rises through the gap, the defect's charge goes from +1 to 0. (+1/0) lies 0.28 eV above the valence-band top and 4.26 eV below the conduction-band bottom. No negative state was found to be stable in the gap.", "Counting from the valence-band top, the study from r²SCAN's energies, in HSE06's gap of 4.53 eV on r²SCAN's structure, has (+1/0) at 0.59 eV. That study's energy at a charge of +1 isn't plain r²SCAN's, whose self-interaction tends to spread a carrier. The trapped hole's energy is taken from its orbital, as calculated in the same structure without that carrier.", "At a charge of 0, it has 4 N at 2.13 to 2.19 Å, where In had 4 N at 2.07 to 2.10 Å. At a charge of +1, with one unpaired electron and 58% of the atoms' spin on one N, it has 4 N at 2.12 to 2.20 Å, where In had 4 N at 2.07 to 2.10 Å.", "At a charge of +2 it can rearrange, but the best such structure that was found misses being stable by 0.63 eV where it comes nearest: it has 4 N at 2.14 to 2.25 Å, where In had 4 N at 2.07 to 2.10 Å, and one Al atom has moved 0.7 Å towards the defect's site.", "The defect's own relaxation in HSE06 gained 0.68 eV at +2, 0.01 eV at +1 and 0.00 eV at 0. With self-interaction taken out, the study in r²SCAN traps a hole 0.59 eV from the valence-band top, at a charge of +1. Methods can differ by half an eV or more on such a carrier, even on one structure.", "At a charge of +1 the defect can capture an electron from the conduction-band bottom, which frees 4.26 eV. The atoms then move, by 1.7 amu^½ Å in mass-weighted distance, and give 0.74 eV to phonons, so the emission peaks at 3.52 eV. Of that relaxation, 0.20 eV is the correction for the cell's size, mostly for the ions' polarisation beyond it. The motion and its forces are only those within the cell. By the forces that set off that motion, the phonons' mean energy is 70 meV, and so the Huang–Rhys factor is 11. That makes the band 0.54 eV wide at half its height in the cold, and 0.57 eV at 300 K. The two states' parabolas cross 4.2 eV up, which is the classical barrier to capture without light. Any error in HSE06's gap passes into these energies. Stiff modes rule the phonons' mean energy, so the Huang–Rhys factor is a lower bound. This hybrid's light, as it's calculated here, wasn't checked against measurement.", "HSE06 often makes so wide a gap too narrow, by a few tenths of an eV or, in the widest, by over 2 eV, so levels may lie further from one edge or both than is given, and one just inside the true gap may be missed.", "The search can miss holes that are trapped on separate anions, and the hybrid was given a further start for them only where its notes say so, on one choice of atoms. So a state with several holes may lie lower than any here, by some tenths of an eV or more, which would move or add levels on the valence band's side."], "on DD-RSH-CAM": ["Our DFT code then relaxed the perfect cell and four of the defect's structures in DD-RSH-CAM, on the same lattice. The perfect cell's atoms moved by up to 0.01 Å, which gained 0.01 eV, and the defect's structures were given the same moves beforehand. The valence-band top and the gap of 5.22 eV are DD-RSH-CAM's by our DFT code for the crystal's own cell, whose atoms were relaxed likewise, but on a k-mesh and with its symmetry kept. That widened the gap by 0.01 eV. DD-RSH-CAM's share of exact exchange falls from 100% at short range to 22% at long range, which is the inverse of the crystal's electronic permittivity, and is half way between at 0.3 Å.", "At each structure's end our DFT code searched for a lower electronic state, with the net spin free. The atoms were held in that search, so it can miss a state that is lower only once they have moved. At a charge of +2 the state that counts is that search's, with opposed moments and no net spin, and lies 0.98 eV below the state with no net spin from which the search began, which is part of its gain on relaxing.", "With r²SCAN, VASP also relaxed the states that are stable or nearly so in a larger supercell, of 128 atoms whose images lie 12.0 Å apart, and corrected them likewise. That changed their energies by −0.01 eV at +1 and +0.04 eV at 0. DD-RSH-CAM wasn't run in that cell, and its energies at those charges are given the same changes. Any other charge takes the change of the nearest one that was repeated without a trapped carrier. Where its own hole is spread and not trapped, that state takes the change of the one without it.", "As the Fermi level rises through the gap, the defect's charge goes from +2 to +1, then 0. (+2/+1) lies 0.03 eV above the valence-band top and 5.18 eV below the conduction-band bottom. (+1/0) lies 0.84 eV above the valence-band top and 4.37 eV below the conduction-band bottom. No negative state was found to be stable in the gap.", "Counting from the valence-band top, the study from r²SCAN's energies, in HSE06's gap of 4.5 eV, has (+1/0) at 0.59 eV. That puts (+1/0) 3.94 eV below HSE06's conduction-band bottom. That study's energy at a charge of +1 isn't plain r²SCAN's, whose self-interaction tends to spread a carrier. The trapped hole's energy is taken from its orbital, as calculated in the same structure without that carrier.", "At a charge of 0, it has 4 N at 2.13 to 2.19 Å, where In had 4 N at 2.07 to 2.11 Å. At a charge of +1, with one unpaired electron and 65% of the atoms' spin on one N, it has 4 N at 2.12 to 2.20 Å, where In had 4 N at 2.07 to 2.11 Å. At a charge of +2, it has 4 N at 2.13 to 2.23 Å, where In had 4 N at 2.07 to 2.11 Å, and one Al atom has moved 0.8 Å towards the defect's site.", "The defect's own relaxation in DD-RSH-CAM gained 1.16 eV at +2, 0.03 eV at +1 and 0.00 eV at 0. With self-interaction taken out, the study in r²SCAN traps a hole 0.59 eV from the valence-band top, at a charge of +1. Methods can differ by half an eV or more on such a carrier, even on one structure.", "At a charge of +1 the defect can capture an electron from the conduction-band bottom, which frees 4.37 eV. The atoms then move, by 1.7 amu^½ Å in mass-weighted distance, and give 0.83 eV to phonons, so the emission peaks at 3.55 eV. Of that relaxation, 0.21 eV is the correction for the cell's size, mostly for the ions' polarisation beyond it. The motion and its forces are only those within the cell. By the forces that set off that motion, the phonons' mean energy is 70 meV, and so the Huang–Rhys factor is 12. That makes the band 0.57 eV wide at half its height in the cold, and 0.61 eV at 300 K. The two states' parabolas cross 3.8 eV up, which is the classical barrier to capture without light. Any error in DD-RSH-CAM's gap passes into these energies. Stiff modes rule the phonons' mean energy, so the Huang–Rhys factor is a lower bound. This hybrid's light, as it's calculated here, wasn't checked against measurement.", "That near the valence-band top, and at so high a charge, (+2/+1) may not lie in the gap at all, given the error of the correction for the cell's size.", "The search can miss holes that are trapped on separate anions, and the hybrid was given a further start for them only where its notes say so, on one choice of atoms. So a state with several holes may lie lower than any here, by some tenths of an eV or more, which would move or add levels on the valence band's side.", "This Y has no valence electron left to give once the defect's charge is 0, so at +2 the further holes are on the host's atoms."]}, "run_times": ["HSE06 single point, with a search for lower states, in our DFT code, 2 runs (64 atoms): 66 to 89 s each on 8 vCPUs (AMD EPYC, Intel Xeon).", "HSE06 relaxation, with a search for lower states, in our DFT code, 5 runs (64 atoms): 68 to 662 s each on 8 vCPUs (AMD EPYC, Intel Xeon).", "HSE06 band edges of the host in our DFT code (16 atoms): 20 s on 16 vCPUs (AMD EPYC).", "HSE06 relaxation of the host's own cell in our DFT code (16 atoms): 82 s on 8 vCPUs (Intel Xeon).", "HSE06 band edges of the host in our DFT code (16 atoms): 69 s on 8 vCPUs (Intel Xeon).", "DD-RSH-CAM single point, with a search for lower states, in our DFT code, 2 runs (64 atoms): 120 to 201 s each on 8 vCPUs (AMD EPYC, Intel Xeon).", "DD-RSH-CAM relaxation, with a search for lower states, in our DFT code, 5 runs (64 atoms): 85 to 955 s each on 8 vCPUs (AMD EPYC, Intel Xeon).", "DD-RSH-CAM band edges of the host in our DFT code (16 atoms): 29 s on 16 vCPUs (AMD EPYC).", "DD-RSH-CAM relaxation of the host's own cell in our DFT code (16 atoms): 123 s on 8 vCPUs (Intel Xeon).", "DD-RSH-CAM band edges of the host in our DFT code (16 atoms): 55 s on 8 vCPUs (Intel Xeon).", "HSE06 single point of a reference in our DFT code, 2 runs (1 to 2 atoms): 24 to 66 s each on 8 vCPUs (AMD EPYC, Intel Xeon).", "r²SCAN single point, with a search for lower states, in our DFT code, 3 runs (64 atoms): 17 to 28 s each on 8 vCPUs (AMD EPYC).", "r²SCAN single point of a reference in our DFT code, 2 runs (1 to 2 atoms): 5 to 10 s each on 8 vCPUs (AMD EPYC, Intel Xeon)."]}